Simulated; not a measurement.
{"formula": "AgCdFeF6", "space_group": "P4_2nm", "property": "magnetic ground state among collinear orders", "method": {"name": "r²SCAN+U (U = 2.5 eV on Fe)", "program": "dft", "known_error": "On oxides and halides with a U in our tests, it told rightly whether a magnet has a net moment or is an antiferromagnet in 158 of 184, missed measured ordered moments by 0.3 μB on average, and gave an order to 10 of 11 that really have none. Its competing phases and elements may have used any of our builds. Put on one zero, their energies agreed within 0.13 meV per atom in nine of ten, but about one magnetic run in fifty ended in another state."}, "notes": ["The moments are spins alone, and a site's is that within a sphere whose radius is about 0.4 of its atom's shortest bond.", "A label such as F1 counts that element's sites, in the structure's order.", "In our tests on five chlorides and bromides, the gap in r²SCAN with a U was up to 1.5 eV too narrow. We have tested no fluoride, whose gap may be several eV too narrow."], "caution": "Some of these results are doubtful; see the notes after them.", "values": {"magnetic_order": "antiferromagnetic", "kind_of_order_is_decided_in_this_method": true, "net_moment_μB_per_formula_unit": 0.0, "site_moments_μB": {"Fe": [4.08, -4.08], "F1": [0.08, -0.08], "F2": [0.08, -0.08], "F3": [0.08, -0.08]}, "list_of_orders": [{"order": "the ground state's order (spins opposed in all of the Fe–Fe pairs at 5.09 Å and half at 6.19 Å)", "energy_meV_per_magnetic_atom": -2.9}, {"order": "spins opposed in half of the Fe–Fe pairs at 5.09 Å and half at 6.19 Å", "energy_meV_per_magnetic_atom": -2.1}, {"order": "spins opposed in none of the Fe–Fe pairs at 5.09 Å and all at 6.19 Å", "energy_meV_per_magnetic_atom": -0.6}, {"order": "spins opposed in none of the Fe–Fe pairs at 5.09 Å and half at 6.19 Å", "energy_meV_per_magnetic_atom": -0.3}, {"order": "parallel spins", "energy_meV_per_magnetic_atom": 0}]}, "structure": {"cell": {"a": 5.086, "c": 10.074}, "sites": [["Ag", "2a", 0, 0, 0], ["Cd", "2a", 0, 0, 0.3271], ["Fe", "2a", 0, 0, 0.6645], ["F", "4c", 0.1742, 0.1742, 0.5149], ["F", "4c", 0.1948, 0.1948, 0.7992], ["F", "4c", 0.2313, 0.2313, 0.1772]], "relaxed_in": "r²SCAN+U (U = 2.5 eV on Fe)", "starting_structure": "a calculated one from the Alexandria database"}, "ground_state": {"method": "r²SCAN+U", "program": "dft", "energy_above_hull_meV_per_atom": 37}, "notes_on_the_results": {"notes": ["By their coarse meshes of k-points, the list's energies can be several meV off.", "Spins are opposed in all of the Fe–Fe pairs at 5.09 Å and in half at 6.19 Å. The spins form (111) layers 1.7 Å apart, two up and two down.", "This is the lowest state found from eight collinear starts. The list's distances and energies, per Fe, are from rougher runs with fewer k-points, on the structure relaxed from parallel spins. With the full k-points, and relaxed only where that promised a gain, this state lies 2.9 meV per Fe below parallel spins. Relaxing this order promised next to no gain, so its structure is the one to which the parallel start relaxed. The list leaves out the state without moments, which lies at +3256."]}}